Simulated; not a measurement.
{"formula": "CaYAuSe3", "space_group": "Pnma", "property": "Bader charges", "method": {"name": "r²SCAN, with Bader's analysis of the density", "program": "our DFT code", "known_error": "In our tests on over 100 crystals, our DFT code's and VASP's mean charges of an element differed by 0.01 e in the median, and by about 0.3 e at most, in perchlorates, where our DFT code's match a calculation with all the electrons."}, "notes": ["Sites are numbered by element in the order of the structure's list, and are given only where an element's atoms differ by 0.05 e or more.", "A Bader charge is not an oxidation state: in a salt it's usually smaller, and in an alloy it also counts how the atoms share the space.", "Our own script averages the atoms' charges, and gives any maximum of the density on a bond between two like atoms of a non-metal or metalloid to those atoms.", "The values leave out spin–orbit coupling."], "values": {"mean_charges_e": {"Ca": 1.53, "Y": 1.95, "Au": -0.21, "Se": -1.09}, "charges_of_unlike_sites_e": {"Se1": -1.38, "Se2": -1.11, "Se3": -0.78}, "mean_basin_volumes_Å3": {"Ca": 14.4, "Y": 14.8, "Au": 22.3, "Se": 32.2}}, "structure": {"cell": {"a": 13.516, "b": 4.033, "c": 10.853}, "sites": [["Ca", "4c", 0.2234, 0.25, 0.0551], ["Y", "4c", 0.0065, 0.25, 0.3247], ["Au", "4c", 0.014, 0.25, 0.9063], ["Se", "4c", 0.1121, 0.25, 0.5566], ["Se", "4c", 0.3584, 0.25, 0.7386], ["Se", "4c", 0.3621, 0.25, 0.3712]], "relaxed_in": "r²SCAN", "starting_structure": "a calculated one from the Open Quantum Materials Database"}, "ground_state": {"method": "r²SCAN", "program": "our DFT code", "energy_above_hull_meV_per_atom": 68, "magnetic_order": "none"}, "notes_on_the_results": {"notes": ["The remaining notes are on the crystal's structure and ground state.", "At its size, the gap in r²SCAN is typically 20 to 40% too narrow, by our tests, and can be under half the real one."]}, "run_times": {"this_property": ["Our DFT code, r²SCAN single point with Bader charges (24 atoms, 72 k-points): 23 s on 16 vCPUs (Intel Xeon)."]}}